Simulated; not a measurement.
{"step": "CH3C(CH3)O* + O* → CH3C(CH2)O* + OH*", "face": "Mo(110)", "about": "Part of a network of reactions for the thermal atomic layer deposition of Mo on itself. The slab was cut from the crystal at rev-vdW-DF2's lattice (a = 3.149 Å), and is 6.7 Å thick, with its lowest 50% of atoms held. In rev-vdW-DF2's tests of this slab with Cl, CO and an adatom, a finer k-mesh than the energies' moved an energy of adsorption by up to 0.03 eV (1.5%), a wider cell (where the site was the same) by 0.02 eV (0.8%), and more held layers by 0.02 eV (0.9%), where the percentages are of those energies' mean size. ", "method": "Plane-wave PAW DFT in our DFT code. rev-vdW-DF2 made the structures and vibrations, from starts that learned potentials proposed, and r²SCAN+rVV10, optB88-vdW and RPBE are single points on those structures. optB88-vdW is close kin to rev-vdW-DF2, so their agreement shows little, and RPBE has no dispersion, so it binds large fragments too weakly. A star marks what is adsorbed. Each fragment is alone in its cell on a clean face, where a film that grows is crowded and rough. Energies are electronic, with no zero-point energy unless they say so. The slab is Mo64, with its lowest 32 atoms held, in a cell of 1.12 nm² by 25 Å, with a dipole correction. Its k-mesh is 2×2 shifted for structures and 3×3 for energies, which are extrapolated from a Gaussian smearing of 0.2 eV. Each energy had a search for lower electronic states. rev-vdW-DF2's also tested for a magnet, and the other methods have spin only where it found one. Wavenumbers are with the slab held still, so by the reduced mass the stretch of a bond to one of its atoms is too low, by up to about half where that atom is much the lighter. Reactants and products are each at their lowest found, and apart, from runs that aren't among those timed here. Atoms count as bonded within 1.22 times the sum of their covalent radii plus 0.1 Å, and hollows of different stacking aren't told apart.", "search": "The learned potential PET-MAD began 18 scans and 40 guesses with the bonds half made, and refined the lowest, which it also tried at 24 other places. Another learned potential climbed from 32 copies of the lowest tops. DFT tried 4 of the lowest paths, and a lower one may exist. Moves between sites and conformers are taken to be faster than the step. One calculator jumped between all these structures, which is the likely cause of any warning on its trajectory's energy.", "known_errors": ["Against 15 barriers of small molecules on Ru, Rh, Ir and NiAl, derived from measurements (three are those of functionals that match molecular beams, one of them RPBE), the mean absolute error was 0.41 eV (46% of the mean size) in rev-vdW-DF2, 0.50 (55%) in r²SCAN+rVV10, 0.35 (39%) in optB88-vdW and 0.16 (18%) in RPBE. On average rev-vdW-DF2 put the 7 from the gas 0.56 eV (77%) too low, the 5 splittings on the surface 0.29 eV (31%) too low and the 3 recombinations 0.28 eV (22%) too high. In rev-vdW-DF2, 29 differences between them of over 0.2 eV (0.87 on average) were 58% off, and 86% had the right sign. So rev-vdW-DF2 missed our pass mark (0.2 eV and 25%, with differences under 50% off and 85% right in sign). RPBE met it. Trends between faces are barely tested. No measured case had a halogen, a precursor or a large ligand, or was on Mo or a silicide.", "A random 162 steps were searched again on PET-MAD alone, about three times as hard and from another seed. In rev-vdW-DF2 its top was over 0.1 eV lower (about 14% of a typical barrier) in 24, and that much higher in 11. Only 10 of the lower ones were converged saddles that lead to the products, and those were at most 0.5 eV lower.", "As a test of the program alone, VASP made r²SCAN+rVV10 single points on the same structures for 1099 steps of smaller fragments without spin. Its barriers differed from our DFT code's by a mean 0.004 eV (0.6% of their mean size), and by at most 0.03."], "outcome": "The top is a saddle that was converged on DFT's forces, with a negative curvature along its mode. DFT relaxations from its two sides gave the structures before and after it. Those could stop at 0.05 eV/Å, so either may be a shelf and no true minimum.", "top_above_the_reactants_eV": {"rev-vdW-DF2": 1.32, "r²SCAN+rVV10": 1.34, "optB88-vdW": 1.44, "RPBE": 1.42, "range": "0.12 eV, 9% of their mean size (0.12 eV without RPBE)"}, "reaction_energy_eV": {"rev-vdW-DF2": 0.45, "r²SCAN+rVV10": 0.44, "optB88-vdW": 0.55, "RPBE": 0.55, "range": "0.11 eV, 22% of their mean size (0.11 eV without RPBE)", "signs": "agree"}, "rates": {"about": "By transition-state theory, at kT/h over the highest in free energy of the top and the two sides, with no tunnelling, diffusion or count of equivalent paths. Where two fragments meet, a constant is per site, and is to be multiplied by both coverages. The adsorbate's atoms vibrate harmonically on a rigid slab, with imaginary modes and those under 50 cm⁻¹ raised to that, which understates the entropy of what is loosely bound.", "°C": [200, 300, 400], "forward": {"rev-vdW-DF2_zero_point_change_to_the_top_eV": -0.15, "rev-vdW-DF2_prefactor_over_the_top_at_300_°C_per_s": "3.7e+12", "log10_rate_constant_per_s": {"rev-vdW-DF2": [0.2, 2.4, 3.9], "r²SCAN+rVV10": [-0.1, 2.1, 3.7], "optB88-vdW": [-1.2, 1.2, 3.0], "RPBE": [-1.0, 1.4, 3.1], "range": [1.4, 1.2, 0.9], "range_without_RPBE": [1.4, 1.2, 0.9]}}, "backward": {"rev-vdW-DF2_zero_point_change_to_the_top_eV": -0.14, "rev-vdW-DF2_prefactor_over_the_top_at_300_°C_per_s": "6.4e+12", "log10_rate_constant_per_s": {"rev-vdW-DF2": [5.0, 6.4, 7.4], "r²SCAN+rVV10": [4.7, 6.1, 7.1], "optB88-vdW": [4.7, 6.1, 7.1], "RPBE": [4.9, 6.3, 7.3], "range": [0.3, 0.3, 0.3], "range_without_RPBE": [0.3, 0.3, 0.3]}}}, "in_rev-vdW-DF2": {"apart": {"CH3C(CH3)O*": "C to 1 Mo; O to 3 Mo", "O*": "O to 3 Mo", "CH3C(CH2)O*": "C to 2 Mo; H to 1 Mo; C to 1 Mo; O to 2 Mo", "OH*": "O to 3 Mo"}, "along_the_path": {"before": {"eV_against_the_top_on_the_structures_mesh": -1.07, "parting_C6–H9_Å": 1.15, "forming_H9–O11_Å": 2.23, "bonded": "C to 2 Mo; C to 1 Mo; H to 1 Mo; O to 2 Mo; O to 3 Mo"}, "top": {"eV_against_the_top_on_the_structures_mesh": 0.0, "parting_C6–H9_Å": 1.54, "forming_H9–O11_Å": 1.18, "bonded": "C to 2 Mo; C to 1 Mo; O to 2 Mo; O to 3 Mo"}, "after": {"eV_against_the_top_on_the_structures_mesh": -0.75, "parting_C6–H9_Å": 2.89, "forming_H9–O11_Å": 0.97, "bonded": "C to 2 Mo (×2); O to 2 Mo; O to 3 Mo"}}, "at_the_top": {"bonds_to_the_slab_Å": {"C5–Mo(s)": [2.37, 2.38], "C6–Mo(s)": [2.34], "O10–Mo(s)": [2.12, 2.18], "O11–Mo(s)": [2.11, 2.13, 2.22]}, "own_bonds_Å": {"C1–C5": 1.52, "C5–C6": 1.49, "C5–O10": 1.42, "H9–O11": 1.18}, "bader_charge_e": -1.83, "bader_charges_e": {"C1": 0.03, "C5": 0.21, "C6": -0.37, "O10": -1.07, "O11": -1.16}, "work_function_eV": {"clean": 4.84, "with_it": 4.38}, "d_band_centre_of_the_bonded_atoms_when_clean_eV": -0.21, "largest_move_of_a_slab_atom_Å": 0.15, "wavenumbers_cm-1": "1160i 83 119 178 213 244 278 312 344 363 418 463 505 515 586 736 825 935 955 1011 1081 1152 1181 1298 1347 1373 1409 1420 2897 2906 2964 2987 3011", "structure_Å": "C1 0.00 0.00 3.08; H2 -1.01 0.35 2.80; H3 0.65 0.88 3.19; H4 -0.08 -0.52 4.06; C5 0.58 -0.95 2.05; C6 1.98 -1.41 2.30; H7 1.97 -2.45 2.66; H8 2.47 -0.76 3.04; H9 3.33 -1.70 1.63; O10 -0.34 -1.98 1.73; O11 4.36 -2.22 1.34; Mo(s) -0.78 -0.66 0.13; Mo(s) 1.91 -0.57 0.11; Mo(s) 0.26 -3.25 0.05; Mo(s) 2.87 -3.23 0.04; Mo(s) 5.68 -3.23 0.05; Mo(s) 4.71 -0.58 0.02"}}, "run_times": ["a search for a fragment's poses with the learned potential PET-MAD (74 atoms): 410 s on 16 vCPUs (AMD EPYC).", "a search for a step's saddles with the learned potential PET-MAD (75 atoms): 1,367 s on 16 vCPUs (AMD EPYC).", "rev-vdW-DF2 search for a saddle and its ends in our DFT code, with the learned potential PET-MAD choosing the steps, 2 runs (75 atoms): 792 to 1,463 s each on 16 vCPUs (AMD EPYC).", "rev-vdW-DF2 relaxation of a slab in our DFT code (64 atoms): 29 s on 16 vCPUs (AMD EPYC).", "rev-vdW-DF2 single point on a slab in our DFT code, with a search for lower electronic states, 3 runs (64 to 75 atoms): 20 to 483 s each on 16 vCPUs (AMD EPYC).", "r²SCAN+rVV10 single point on a slab in our DFT code, with a search for lower electronic states, 2 runs (64 to 75 atoms): 166 to 241 s each on 16 vCPUs (AMD EPYC).", "optB88-vdW single point on a slab in our DFT code, with a search for lower electronic states, 2 runs (64 to 75 atoms): 41 to 67 s each on 16 vCPUs (AMD EPYC).", "RPBE single point on a slab in our DFT code, with a search for lower electronic states, 2 runs (64 to 75 atoms): 45 to 74 s each on 16 vCPUs (AMD EPYC).", "searches for saddles and their ends with a learned potential, and not DFT (75 atoms): 21 s on one shared H100.", "rev-vdW-DF2 force constants of an adsorbate by finite differences in our DFT code, 2 runs (75 atoms): 659 to 778 s each on 16 vCPUs (AMD EPYC)."]}